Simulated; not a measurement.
{"formula": "Na4TaNb3N8", "space_group": "R-3m", "property": "relaxed structure and formation energy", "method": {"name": "r²SCAN", "program": "dft", "known_error": "On compounds other than oxides and halides in our tests, it missed measured formation enthalpies by 0.06 eV per atom and volumes by 1.6% on average. Its competing phases and elements may have used any of our builds. Put on one zero, their energies agreed within 0.13 meV per atom in nine of ten, but about one magnetic run in fifty ended in another state."}, "notes": ["A learned potential took the relaxation's first steps, and DFT finished it. No distortion of lower symmetry was looked for, except any that an order of spins or orbitals brings, so the crystal may be unstable against one.", "The values with spin–orbit coupling rest on a further run, with no atom moved. All the others leave it out.", "The hull is built from a list of measured and predicted phases of these elements, in the same method. Most of those were relaxed by a learned potential and then loosely by DFT, which in a few left the potential's cell as it was.", "In our tests the cohesive energies of 22 transition metals missed by 0.4 eV per atom on average, and a compound carries its elements' errors in proportion.", "A label such as Na1 counts that element's sites, in the structure's order.", "The formation energy is relative to bcc Na, bcc Ta, bcc Nb and N₂ molecules.", "Our list of phases has no other structure of this formula, so none was compared.", "The gap in r²SCAN is typically 20 to 30% too narrow, by our tests."], "caution": "Some of these results are doubtful; see the notes after them.", "values": {"formation_energy_eV_per_atom": -1.018, "energy_above_hull_meV_per_atom": 10, "cohesive_energy_eV_per_atom": 5.38, "band_gap_eV": 1.34, "density_g_per_cm3": 5.79, "volume_Å3_per_atom": 11.9, "magnetic_order": "none", "formation_energy_with_spin_orbit_eV_per_atom": -1.017, "band_gap_with_spin_orbit_eV": 1.31, "dimensions_of_bonding": 3, "is_polar": false, "nearest_neighbours_Å": {"Ta–N": 2.1, "Nb–N": 2.11, "Na–N": 2.49}, "neighbours": {"Na1": "6 N at 2.50 Å [NaN₆ octahedron, angles 78 to 102°]", "Na2": "6 N (4 at 2.49 and 2 at 2.50 Å) [NaN₆ octahedron, angles 77 to 103°]", "Ta": "6 N at 2.10 Å and 6 Nb at 3.12 Å [TaN₆ octahedron, angles 84 to 96°]", "Nb": "6 N at 2.11 Å, 2 Ta at 3.12 Å and 4 Nb at 3.12 Å [NbN₆ octahedron, angles 84 to 96°]", "N1": "3 Nb at 2.11 Å and 3 Na at 2.50 Å", "N2": "1 Ta at 2.10 Å, 2 Nb at 2.11 Å and 3 Na (2 at 2.49 and 1 at 2.50 Å)"}, "shortest_distances_of_other_pairs_Å": {"Na–Na": 3.12, "Na–Ta": 3.34, "Na–Nb": 3.34}, "lowest_mixture_of_other_formulas": [{"formula": "NaNbN2", "space_group": "P2/c", "share_of_atoms": 0.75, "formation_energy_eV_per_atom": -0.998, "structure_is_from": "our own calculations"}, {"formula": "NaTaN2", "space_group": "R-3m", "share_of_atoms": 0.25, "formation_energy_eV_per_atom": -1.116, "structure_is_from": "the Materials Project"}], "energy_above_that_mixture_meV_per_atom": 10}, "structure": {"cell": {"a": 6.25, "c": 16.888}, "sites": [["Na", "3a", 0, 0, 0], ["Na", "9e", 0.5, 0, 0], ["Ta", "3b", 0, 0, 0.5], ["Nb", "9d", 0.5, 0, 0.5], ["N", "6c", 0, 0, 0.2311], ["N", "18h", 0.1661, 0.8339, 0.5645]], "relaxed_in": "r²SCAN", "before_relaxation": {"source": "a calculated one from the Alexandria database", "space_group": "R-3m", "cell": {"a": 6.296, "c": 17.115}, "sites": [["Na", "3a", 0, 0, 0], ["Na", "9e", 0.5, 0, 0], ["Ta", "3b", 0, 0, 0.5], ["Nb", "9d", 0.5, 0, 0.5], ["N", "6c", 0, 0, 0.2317], ["N", "18h", 0.1655, 0.8345, 0.5648]]}}, "notes_on_the_results": {"notes": ["Through its 6 N, Na1 shares edges with 6 Na and 6 Nb, and corners with 6 Ta. Through its 6 N, Na2 shares edges with 6 Na, 2 Ta and 4 Nb, and corners with 6 Nb. Through its 6 N, Ta shares edges with 6 Na and 6 Nb, and corners with 6 Na. Through its 6 N, Nb shares edges with 6 Na, 2 Ta and 4 Nb, and corners with 6 Na.", "No moments survive from a start with parallel spins.", "Whether the band gap is direct is left open, since the calculated cell is nearly 4 copies of a smaller one, whose bands it folds together."]}, "run_times": {"relaxation_and_ground_state": ["The learned potential PET-MAD, first guess at the structure, which DFT may not use (16 atoms): 12 s on 4 vCPUs (AMD EPYC).", "r²SCAN single point, 3 runs (16 atoms): from 10 s (50 k-points) to 20 s (4×4×4 k-mesh, spin-polarised) on 4 vCPUs (Intel Xeon), summing to 44 s.", "r²SCAN relaxation (16 atoms, 4×4×4 k-mesh, 5 steps): 14 s on 4 vCPUs (Intel Xeon).", "r²SCAN single point with band energies, 2 runs (16 atoms, 4×4×4 k-mesh): 9 s (bands at 3 k-points) and 17 s (bands at 50 k-points) on 4 vCPUs (Intel Xeon).", "r²SCAN+SOC single point with band energies (16 atoms, 50 k-points, bands at 10 k-points): 8 s on 16 vCPUs (Intel Xeon).", "Together these used 8.5 vCPU-minutes."]}}